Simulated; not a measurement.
{"formula": "Mn2CoAl", "space_group": "F-43m", "property": "vacancy", "of": {"defect": "Co vacancy", "charge": 0}, "method": {"name": "r²SCAN supercell, relaxed in a fixed cell", "program": "dft", "known_error": "In 25 pure metals the vacancy's energy was 0.3 eV from the measured one on average and up to 1.1 eV off; no alloy or metallic compound was checked, and of magnetic compounds only two oxides, whose O vacancies were 0.3 and 0.9 eV too high."}, "notes": ["It is in a ferrimagnetic supercell of 64 atoms that repeats every 10.1 Å.", "In the compound the chemical potential of Co is at most its element's, and wherever it is lower, the vacancy costs less by as much.", "The remaining notes are on the crystal's structure and ground state.", "A real form can lie above another if it is made at high pressure or temperature. DFT can also misrank two forms, as r²SCAN puts rutile above anatase, and hcp Co above bcc.", "r²SCAN puts the magnetic metals Cr, Fe and Co too low in energy beside many of their compounds, so one that has been made can seem unstable, most of all where that element is among its competing phases.", "r²SCAN can give a metal moments that are too large, or that the real one lacks, and can choose the wrong order.", "r²SCAN's large moments on Mn made several metals' volumes over 5% too large in our tests."], "caution": "The crystal's structure or ground state is in some doubt; see the notes after the results.", "structure": {"cell": {"a": 5.837}, "sites": [["Mn", "4a", 0, 0, 0], ["Mn", "4c", 0.25, 0.25, 0.25], ["Co", "4b", 0.5, 0.5, 0.5], ["Al", "4d", 0.75, 0.75, 0.75]], "relaxed_in": "r²SCAN", "starting_structure": "a calculated one from the Materials Project"}, "values": {"formation_energy_with_its_atom_put_in_its_element_eV": 1.36, "the_same_with_no_atom_moved_eV": 1.6, "element_as": "ferromagnetic fcc Co (space group Fm-3m, lower in r²SCAN than its usual form)", "change_of_net_moment_muB": -2.8}, "ground_state": {"method": "r²SCAN", "program": "dft", "energy_above_hull_meV_per_atom": 29, "magnetic_order": "ferrimagnetic"}, "notes_on_the_results": {"notes": ["Relaxing moves the nearest atoms: 10 Mn by between 0.11 Å inwards and 0.04 Å outwards; 4 Al by 0.04 Å inwards on average.", "A learned potential (PET-OMat) gave DFT its first guess, and found no other low minimum by pushing the atoms around this vacancy.", "The remaining notes are on the crystal's structure and ground state.", "The crystal lies 29 meV per atom above another structure of this formula, one from our own calculations in space group Fm-3m."]}, "run_times": {"this_property": ["The learned potential PET-OMat, relaxations of a supercell with a vacancy (63 atoms, 1 defect position): 24 s on 16 vCPUs (Intel Xeon).", "r²SCAN relaxation in a fixed cell, 2 runs (3×3×3 k-mesh, spin-polarised): 4.4 min (64 atoms, 4 steps) and 5.7 min (63 atoms, 3 steps) on 16 vCPUs.", "r²SCAN single point, 2 runs (4 atoms, spin-polarised): 4 s (432 k-points) and 16 s (3,456 k-points) on 4 vCPUs (AMD EPYC).", "r²SCAN single point, 2 runs (63 atoms, spin-polarised): 3.1 min (3×3×3 k-mesh) and 6.2 min (6×6×6 k-mesh) on 16 vCPUs.", "Together these used 5.3 vCPU-hours.", "Its runs, timed or not, include those on the perfect crystal, but not any shared ones behind its element's energy."]}}